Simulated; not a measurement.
{"formula": "Hg2SeS", "space_group": "I-42d", "property": "Seebeck coefficient against doping and temperature", "of": {"carriers": "electrons"}, "method": {"name": "Boltzmann equation at a constant relaxation time, on HSE06's bands with spin–orbit coupling, as our own script fitted them to its levels and r²SCAN's", "program": "The DFT code and BoltzTraP2 26.3.1", "known_error": "In our tests on five undoped semimetals at 300 K, it had the wrong sign in two, and missed the measured coefficients by 8 to 79 μV/K, while it gave another, Fe₂VAl, a false gap of about 1 eV. In later tests with the DFT code on ScAs and WSi₂, whose bands overlap by over 1 eV, it had the right signs, and missed their small coefficients by up to 7 μV/K. In our tests on 16 doped crystals with gaps under 1 eV in r²SCAN, it missed 66 measured coefficients by 20 μV/K in the median, and nine in ten by under 70."}, "notes": ["BoltzTraP2 interpolated the bands from 183 k-points that symmetry leaves distinct, and misses further points near the edges by about 3 meV.", "The undoped values hang on the gap, and the coefficient above all on the assumption that electrons and holes have the same relaxation time.", "Each mass is that of one parabolic band with as many electrons and the same conductivity or Seebeck coefficient. Those are of the electrons alone, and count the undoped crystal's own among them.", "The values without an axis are for grains of all orientations side by side.", "While one sign of carrier conducts, the coefficient depends on how the relaxation time changes with energy, and not on its length. The second set of values has scattering in proportion to the density of states, which in doped crystals missed measurements by more, nearly always falling short, and sometimes had the wrong sign.", "Doping only moves the Fermi level in the static crystal's bands, which is crude at 10²¹ per cm³. Phonon drag and polarons are left out, and whether the crystal can be so doped or so heated isn't calculated."], "caution": "Some of these results are doubtful; see the notes after them.", "values": {"net_doping_per_cm3": [1e+18, 1e+19, 1e+20, 1e+21], "seebeck_coefficient_microvolt_per_K": {"300 K": [-73, -35, null, null], "600 K": [-79, -70, null, null], "900 K": [-65, -88, null, null]}, "seebeck_coefficient_with_scattering_by_density_of_states_microvolt_per_K": {"300 K": [2, 2, null, null], "600 K": [-14, 0, null, null], "900 K": [-17, -6, null, null]}, "seebeck_coefficient_by_axis_microvolt_per_K": {"a": {"300 K": [-75, -36, null, null], "600 K": [-80, -72, null, null], "900 K": [-66, -89, null, null]}, "c": {"300 K": [-71, -34, null, null], "600 K": [-77, -68, null, null], "900 K": [-65, -86, null, null]}}, "conductivity_over_relaxation_time_1e18_per_ohm_m_s": {"300 K": [0.7, 3.3, null, null], "600 K": [1.2, 3.2, null, null], "900 K": [2.3, 3.4, null, null]}, "conductivity_over_relaxation_time_by_axis_1e18_per_ohm_m_s": {"a": {"300 K": [0.66, 3.3, null, null], "600 K": [1.2, 3.1, null, null], "900 K": [2.2, 3.3, null, null]}, "c": {"300 K": [0.79, 3.5, null, null], "600 K": [1.3, 3.4, null, null], "900 K": [2.4, 3.5, null, null]}}, "undoped_seebeck_coefficient_microvolt_per_K": {"300 K": -70, "600 K": -67, "900 K": -59}, "undoped_seebeck_coefficient_with_scattering_by_density_of_states_microvolt_per_K": {"300 K": -23, "600 K": -18, "900 K": -19}, "undoped_seebeck_coefficient_by_axis_microvolt_per_K": {"a": {"300 K": -69, "600 K": -67, "900 K": -59}, "c": {"300 K": -73, "600 K": -67, "900 K": -59}}, "undoped_conductivity_over_relaxation_time_1e18_per_ohm_m_s": {"300 K": 0.38, "600 K": 1.1, "900 K": 2.2}, "undoped_conductivity_over_relaxation_time_by_axis_1e18_per_ohm_m_s": {"a": {"300 K": 0.35, "600 K": 1.1, "900 K": 2.1}, "c": {"300 K": 0.43, "600 K": 1.2, "900 K": 2.3}}, "undoped_carriers_of_each_sign_per_cm3": {"300 K": 3.9e+17, "600 K": 2e+18, "900 K": 5.6e+18}, "fermi_level_above_the_conduction_band_bottom_eV": {"300 K": [0.15, 0.36, null, null], "600 K": [0.18, 0.35, null, null], "900 K": [0.25, 0.34, null, null]}, "conductivity_mass_in_electron_masses": {"300 K": [0.042, 0.084, null, null], "600 K": [0.06, 0.088, null, null], "900 K": [0.082, 0.097, null, null]}, "seebeck_mass_in_electron_masses": {"300 K": [0.027, 0.055, null, null], "600 K": [0.039, 0.057, null, null], "900 K": [0.053, 0.063, null, null]}, "highest_power_factor_over_relaxation_time_1e10_W_per_m_K2_s": {"300 K": 0.47, "600 K": 1.7, "900 K": 3.5}, "doping_at_that_power_factor_per_cm3": {"300 K": 3e+18, "600 K": 3e+19, "900 K": 3e+19}, "seebeck_coefficient_at_that_power_factor_microvolt_per_K": {"300 K": -59, "600 K": -53, "900 K": -75}, "gap_of_these_bands_eV": 0.01}, "structure": {"cell": {"a": 6.021, "c": 12.019}, "sites": [["Hg", "8d", 0.2647, 0.25, 0.125], ["Se", "4a", 0, 0, 0], ["S", "4b", 0, 0, 0.5]], "relaxed_in": "r²SCAN+rVV10", "starting_structure": "a calculated one from the Alexandria database"}, "ground_state": {"method": "r²SCAN+rVV10", "program": "dft", "energy_above_hull_meV_per_atom": 35, "magnetic_order": "none"}, "notes_on_the_results": {"notes": ["The bands are r²SCAN's, corrected by a fit to HSE06's own levels at 62 k-points. Near the edges the fit misses a point that is left out of it by about 21 meV, on average.", "The bands have a gap of 0.01 eV, against next to no gap or overlap in r²SCAN with spin–orbit coupling. A narrow gap or an overlap can change much with the method, and these results with it. HSE06 was made self-consistent on a thin k-mesh, which can widen a narrow gap by about 0.05 eV.", "Within 0.3 eV of their bottom, the conduction bands have minima at Γ (one valley). Near the valence band's top the fit misses one of HSE06's own levels by 85 meV.", "If the real crystal has a gap, even HSE06 may leave it too narrow or closed, since the structure was relaxed without one, which can move the bonds that set it.", "The undoped crystal's own electrons and holes change the coefficient by 10 μV/K or more up to 10¹⁸ per cm³ at 600 K and up to 10¹⁹ at 900 K, and the second set's often at heavier doping and lower temperature too. Those values hang on the gap, and on giving electrons and holes the same relaxation time.", "A null Seebeck coefficient at one doping is where the Fermi level would lie over 0.5 eV beyond the gap, which wasn't calculated.", "The highest power factor is sought among the dopings of 10¹⁷ to 10²¹ per cm³ that give the coefficient the carriers' own sign, and leave the Fermi level within 0.5 eV of the gap. At 600 and 900 K it is still rising at one of those limits. At 300, 600 and 900 K its coefficient is under 100 μV/K in size, so the carriers' own conduction of heat would leave a poor thermoelectric.", "The remaining notes are on the crystal's structure and ground state.", "The ground state's bands, in r²SCAN+rVV10, touch or overlap only slightly, and that functional can close a real gap."]}, "run_times": {"this_property": ["r²SCAN single point, 2 runs (8 atoms): 8 s (75 k-points) and 17 s (392 k-points) on 4 vCPUs (AMD EPYC).", "r²SCAN single point with band energies, 3 runs (8 atoms, 200 k-points): from 12 s (bands at 3 k-points) to 35 s (bands at 112 k-points) on 4 vCPUs (AMD EPYC), summing to 65 s.", "r²SCAN single point with band energies (8 atoms, 200 k-points, bands at 301 k-points): 17 s on 16 vCPUs (AMD EPYC).", "r²SCAN+SOC single point with band energies, 6 runs (8 atoms, 245 k-points): from 12 s (bands at 2 k-points) to 38 s (bands at 98 k-points) on 16 vCPUs (AMD EPYC), summing to 2.2 min.", "Gaussian-process model of a hybrid's correction to the bands, 5 runs: 1 to 2 s each on 4 vCPUs (AMD EPYC), summing to 8 s.", "HSE06+SOC single point with band energies, 4 runs (8 atoms, 16 k-points, light settings): from 1.9 min (bands at 13 k-points) to 2.6 min (bands at 18 k-points) on 16 vCPUs (AMD EPYC), summing to 8.6 min.", "BoltzTraP2, band interpolation and Boltzmann transport (8 atoms, 10 bands, 183 irreducible k-points): 8 s on 4 vCPUs (AMD EPYC).", "BoltzTraP2, band interpolation and search for valleys (8 atoms, 10 bands, 183 irreducible k-points): 9 s on 4 vCPUs (AMD EPYC).", "Together these used 3.1 vCPU-hours."]}}